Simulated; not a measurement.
{"formula": "FeSe2O5", "space_group": "Pbcn", "property": "a calculation that gave no result", "of": {"calculation": "magnetocrystalline anisotropy", "settings": {"functional": "r2SCAN", "self-consistent": false}}, "method": {"name": "magnetocrystalline anisotropy, for the crystal as relaxed in r²SCAN+U (U = 2.5 eV on Fe)", "program": "dft"}, "notes": ["The remaining notes are on the crystal's structure and ground state.", "In our tests on oxides, the gap in r²SCAN with a U missed measured ones by 0.5 eV on average, and was about as often too wide as too narrow.", "r²SCAN+U can choose the wrong magnetic order, or give one to a crystal that really has none."], "structure": {"cell": {"a": 6.804, "b": 10.526, "c": 6.21}, "sites": [["Fe", "4c", 0, 0.0584, 0.25], ["Se", "8d", 0.1321, 0.3452, 0.0354], ["O", "4c", 0, 0.4301, 0.25], ["O", "8d", 0.1558, 0.0709, 0.5523], ["O", "8d", 0.1919, 0.2099, 0.1589]], "relaxed_in": "r²SCAN+U (U = 2.5 eV on Fe)", "starting_structure": "a calculated one from the Alexandria database"}, "ground_state": {"method": "r²SCAN+U", "program": "dft", "energy_above_hull_meV_per_atom": 32, "magnetic_order": "antiferromagnetic"}, "notes_on_the_results": {"notes": ["The anisotropy is not settled, since the spins' response to spin–orbit coupling comes out unstable. An unstable response may be the method's fault, or the calculated collinear order may be no minimum."]}, "run_times": {"this_calculation": ["r²SCAN single point with force-theorem magnetic anisotropy, stopped by an error, 3 runs (32 atoms, 24 k-points, spin-polarised): 73 s to 3.1 min each on 16 vCPUs (AMD EPYC), summing to 6.0 min."]}}